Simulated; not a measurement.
{"formula": "Sr8CaP6", "space_group": "R-3", "property": "Seebeck coefficient against doping and temperature", "of": {"carriers": "holes"}, "method": {"name": "Boltzmann equation at a constant relaxation time, on r²SCAN's bands with spin–orbit coupling and without rVV10", "program": "The DFT code and BoltzTraP2 26.3.1", "known_error": "In our tests on 18 doped crystals with gaps under 1 eV in r²SCAN, it missed 76 measured coefficients by 24 μV/K in the median, and nine in ten by under 100."}, "notes": ["BoltzTraP2 interpolated the bands from 236 k-points that symmetry leaves distinct, and misses further points near the edges by about 2 meV.", "Each mass is that of one parabolic band with as many holes and the same conductivity or Seebeck coefficient. Those are of the holes alone, and count the undoped crystal's own among them.", "The values without an axis are for grains of all orientations side by side.", "While one sign of carrier conducts, the coefficient depends on how the relaxation time changes with energy, and not on its length. The second set of values has scattering in proportion to the density of states, which in doped crystals missed measurements by more, nearly always falling short, and sometimes had the wrong sign.", "The highest power factor is sought among the dopings of 10¹⁷ to 10²¹ per cm³ that give the coefficient the carriers' own sign, and leave the Fermi level within 0.5 eV of the gap.", "Doping only moves the Fermi level in the static crystal's bands, which is crude at 10²¹ per cm³. Phonon drag and polarons are left out, and whether the crystal can be so doped or so heated isn't calculated."], "caution": "Some of these results are doubtful; see the notes after them.", "structure": {"cell": {"a": 8.812, "c": 19.887}, "sites": [["Sr", "6c", 0, 0, 0.3335], ["Sr", "18f", 0.0004, 0.3334, 0.8959], ["Ca", "3a", 0, 0, 0], ["P", "18f", 0.0004, 0.3302, 0.0717]], "relaxed_in": "r²SCAN+rVV10", "starting_structure": "a calculated one from the Alexandria database"}, "values": {"net_doping_per_cm3": [1e+18, 1e+19, 1e+20, 1e+21], "seebeck_coefficient_microvolt_per_K": {"300 K": [455, 262, 101, 24], "600 K": [551, 355, 172, 46], "900 K": [486, 410, 221, 70]}, "seebeck_coefficient_with_scattering_by_density_of_states_microvolt_per_K": {"300 K": [396, 205, 57, -4], "600 K": [488, 292, 114, -4], "900 K": [411, 344, 157, 6]}, "seebeck_coefficient_by_axis_microvolt_per_K": {"a": {"300 K": [461, 268, 109, 33], "600 K": [566, 369, 188, 63], "900 K": [355, 429, 244, 96]}, "c": {"300 K": [453, 260, 98, 20], "600 K": [547, 350, 167, 38], "900 K": [539, 403, 213, 57]}}, "conductivity_over_relaxation_time_1e18_per_ohm_m_s": {"300 K": [0.054, 0.53, 4.7, 27], "600 K": [0.046, 0.45, 4.1, 25], "900 K": [0.045, 0.38, 3.6, 22]}, "conductivity_over_relaxation_time_by_axis_1e18_per_ohm_m_s": {"a": {"300 K": [0.018, 0.17, 1.6, 13], "600 K": [0.016, 0.16, 1.5, 12], "900 K": [0.019, 0.15, 1.4, 11]}, "c": {"300 K": [0.13, 1.2, 11, 56], "600 K": [0.1, 1.0, 9.4, 51], "900 K": [0.095, 0.85, 7.8, 45]}}, "undoped_seebeck_coefficient_microvolt_per_K": {"600 K": -85, "900 K": -98}, "undoped_seebeck_coefficient_with_scattering_by_density_of_states_microvolt_per_K": {"600 K": -141, "900 K": -150}, "undoped_seebeck_coefficient_by_axis_microvolt_per_K": {"a": {"600 K": -516, "900 K": -383}, "c": {"600 K": 284, "900 K": 169}}, "undoped_conductivity_over_relaxation_time_1e18_per_ohm_m_s": {"600 K": 0.00072, "900 K": 0.025}, "undoped_conductivity_over_relaxation_time_by_axis_1e18_per_ohm_m_s": {"a": {"600 K": 0.0005, "900 K": 0.018}, "c": {"600 K": 0.0012, "900 K": 0.038}}, "undoped_carriers_of_each_sign_per_cm3": {"600 K": 7200000000000000.0, "900 K": 2.8e+17}, "fermi_level_below_the_valence_band_top_eV": {"300 K": [-0.07, -0.01, 0.09, 0.34], "600 K": [-0.21, -0.08, 0.06, 0.33], "900 K": [-0.36, -0.19, 0.01, 0.3]}, "conductivity_mass_in_electron_masses": {"300 K": [0.52, 0.53, 0.6, 1.0], "600 K": [0.62, 0.62, 0.68, 1.1], "900 K": [0.74, 0.74, 0.79, 1.3]}, "seebeck_mass_in_electron_masses": {"300 K": [0.74, 0.75, 0.78, 0.81], "600 K": [0.78, 0.79, 0.81, 0.78], "900 K": [0.82, 0.82, 0.83, 0.8]}, "highest_power_factor_over_relaxation_time_1e10_W_per_m_K2_s": {"300 K": 5.0, "600 K": 12, "900 K": 19}, "doping_at_that_power_factor_per_cm3": {"300 K": 5e+19, "600 K": 1e+20, "900 K": 2e+20}, "seebeck_coefficient_at_that_power_factor_microvolt_per_K": {"300 K": 139, "600 K": 148, "900 K": 162}, "gap_of_these_bands_eV": 0.92}, "ground_state": {"method": "r²SCAN+rVV10", "program": "dft", "energy_above_hull_meV_per_atom": 37, "magnetic_order": "none"}, "notes_on_the_results": {"notes": ["The undoped crystal's own electrons and holes change the coefficient by 10 μV/K or more up to 10¹⁸ per cm³ at 900 K, and the second set's often at heavier doping and lower temperature too. Those values hang on the gap, and on giving electrons and holes the same relaxation time. r²SCAN usually makes a gap too narrow. HSE06 gives these bands a gap of 1.23 eV.", "The bands have a gap of 0.92 eV, against a gap of 0.92 eV without spin–orbit coupling.", "Within 0.3 eV of their top, the valence bands have maxima at Γ (one valley).", "The undoped values hang on the gap, and the coefficient above all on the assumption that electrons and holes have the same relaxation time. At 600 K they hold only for a perfect crystal, since a real one's defects can outnumber so few carriers. At 300 K the gap is too wide for the sums to give them.", "The remaining notes are on the crystal's structure and ground state.", "At its size, the gap in r²SCAN+rVV10 is typically 20 to 40% too narrow, by our tests, and can be under half the real one."]}, "run_times": {"this_property": ["r²SCAN single point, 2 runs (15 atoms): 8 s (3×3×3 k-mesh) and 21 s (98 k-points) on 4 vCPUs (AMD EPYC).", "r²SCAN single point with band energies (15 atoms, 3×3×3 k-mesh, bands at 44 k-points): 10 s on 16 vCPUs (AMD EPYC).", "r²SCAN single point with band energies, 3 runs (15 atoms, 3×3×3 k-mesh): from 12 s to 16 s (both of those: bands at 15 k-points) on 4 vCPUs (AMD EPYC), summing to 41 s.", "r²SCAN+SOC single point with band energies, 3 runs (15 atoms, 3×3×3 k-mesh): from 14 s (bands at 18 k-points) to 2.1 min (bands at 148 k-points) on 16 vCPUs (Intel Xeon), summing to 3.9 min.", "BoltzTraP2, band interpolation and Boltzmann transport (15 atoms, 14 bands, 236 irreducible k-points): 3 s on 4 vCPUs (AMD EPYC).", "BoltzTraP2, band interpolation and search for valleys (15 atoms, 14 bands, 236 irreducible k-points): 2 s on 4 vCPUs (AMD EPYC).", "Together these used 70 vCPU-minutes."]}}